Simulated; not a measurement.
{"formula": "Na2Be4(B2O5)(BO3)2", "space_group": "P1", "property": "relaxed structure and ground state", "method": {"name": "r²SCAN", "program": "VASP 6.6.1", "in_general": "The crystal is relaxed with density functional theory in VASP, a plane-wave PAW code, using r²SCAN, a meta-GGA functional, with spin. DFT starts from a learned potential's guess (PET-MAD or PET-OMat) where that lies near the starting structure, and from the starting structure too where the guess goes far. A few collinear magnetic orders are tried wherever a moment survives, and the relaxation keeps the starting symmetry unless such an order lowers it. All this is at 0 K, for perfectly ordered crystals, without zero-point energy, spin–orbit coupling, a Hubbard U or long-range dispersion forces. VASP gives the energies, forces and stresses, and our own optimiser moves the atoms and the cell, with the stress corrected for the finite cutoff."}, "structure": {"cell": {"a": 8.838, "b": 12.719, "c": 15.224, "alpha": 90.01, "beta": 89.98, "gamma": 69.59}, "sites": [["Na", "1a", 0, 0, 0], ["Na", "1a", 0.0042, 0.5002, 0.6624], ["Na", "1a", 0.0259, 0.4295, 0.2064], ["Na", "1a", 0.0292, 0.9501, 0.534], ["Na", "1a", 0.1126, 0.5437, 0.9015], ["Na", "1a", 0.1239, 0.9834, 0.7626], ["Na", "1a", 0.1285, 0.4656, 0.4377], ["Na", "1a", 0.1854, 0.905, 0.2998], ["Na", "1a", 0.4759, 0.0296, 0.798], ["Na", "1a", 0.5246, 0.4834, 0.9382], ["Na", "1a", 0.5265, 0.9623, 0.2615], ["Na", "1a", 0.5296, 0.4113, 0.4031], ["Na", "1a", 0.624, 0.0019, 0.0401], ["Na", "1a", 0.6258, 0.5126, 0.7017], ["Na", "1a", 0.6484, 0.9573, 0.5084], ["Na", "1a", 0.6584, 0.4362, 0.1598], ["Be", "1a", 0.035, 0.7928, 0.8876], ["Be", "1a", 0.0357, 0.2631, 0.0615], ["Be", "1a", 0.0448, 0.2713, 0.5519], ["Be", "1a", 0.0637, 0.7379, 0.3934], ["Be", "1a", 0.0987, 0.1859, 0.8898], ["Be", "1a", 0.1044, 0.6859, 0.0559], ["Be", "1a", 0.1079, 0.148, 0.3975], ["Be", "1a", 0.1136, 0.6563, 0.5627], ["Be", "1a", 0.2894, 0.2974, 0.8068], ["Be", "1a", 0.3017, 0.7761, 0.6371], ["Be", "1a", 0.3095, 0.2523, 0.3096], ["Be", "1a", 0.3157, 0.7691, 0.1465], ["Be", "1a", 0.3321, 0.1799, 0.6462], ["Be", "1a", 0.3348, 0.699, 0.8094], ["Be", "1a", 0.3345, 0.1759, 0.1375], ["Be", "1a", 0.3603, 0.6486, 0.3029], ["Be", "1a", 0.533, 0.2794, 0.063], ["Be", "1a", 0.5404, 0.7894, 0.8982], ["Be", "1a", 0.5463, 0.2518, 0.556], ["Be", "1a", 0.5515, 0.7536, 0.3904], ["Be", "1a", 0.5912, 0.1899, 0.8959], ["Be", "1a", 0.6076, 0.6672, 0.0523], ["Be", "1a", 0.6119, 0.6755, 0.5616], ["Be", "1a", 0.6193, 0.1441, 0.3881], ["Be", "1a", 0.7914, 0.2922, 0.8118], ["Be", "1a", 0.8078, 0.7617, 0.148], ["Be", "1a", 0.8083, 0.7848, 0.6385], ["Be", "1a", 0.8161, 0.2513, 0.3069], ["Be", "1a", 0.8292, 0.6959, 0.8058], ["Be", "1a", 0.8351, 0.1641, 0.1393], ["Be", "1a", 0.8369, 0.1875, 0.6481], ["Be", "1a", 0.8559, 0.6522, 0.3131], ["B", "1a", 0.0617, 0.2383, 0.7247], ["B", "1a", 0.0729, 0.7238, 0.7253], ["B", "1a", 0.0789, 0.193, 0.2262], ["B", "1a", 0.084, 0.7067, 0.225], ["B", "1a", 0.3031, 0.2455, 0.9751], ["B", "1a", 0.3057, 0.4816, 0.0926], ["B", "1a", 0.3126, 0.7456, 0.9769], ["B", "1a", 0.3167, 0.9846, 0.9399], ["B", "1a", 0.3188, 0.4572, 0.2605], ["B", "1a", 0.3227, 0.9699, 0.1092], ["B", "1a", 0.3307, 0.9772, 0.6083], ["B", "1a", 0.3319, 0.2012, 0.475], ["B", "1a", 0.3351, 0.704, 0.4756], ["B", "1a", 0.3414, 0.9558, 0.4395], ["B", "1a", 0.3467, 0.4873, 0.7644], ["B", "1a", 0.3507, 0.4561, 0.5937], ["B", "1a", 0.5652, 0.746, 0.7251], ["B", "1a", 0.5667, 0.2286, 0.7271], ["B", "1a", 0.5745, 0.2047, 0.2247], ["B", "1a", 0.591, 0.6911, 0.2238], ["B", "1a", 0.8013, -0.0081, 0.8503], ["B", "1a", 0.8085, 0.2367, 0.9762], ["B", "1a", 0.8175, 0.7385, 0.976], ["B", "1a", 0.8177, 0.4706, 0.5177], ["B", "1a", 0.8194, 0.2174, 0.4752], ["B", "1a", 0.8208, 0.9857, 0.6824], ["B", "1a", 0.8215, 0.4538, 0.3524], ["B", "1a", 0.8271, 0.7181, 0.4745], ["B", "1a", 0.8362, 0.9613, 0.1827], ["B", "1a", 0.8411, 0.4879, 0.8481], ["B", "1a", 0.8444, 0.4683, 0.0163], ["B", "1a", 0.8689, 0.9457, 0.3515], ["O", "1a", 0.0055, 0.7107, 0.1474], ["O", "1a", 0.012, 0.1752, 0.3032], ["O", "1a", 0.0168, 0.6883, 0.3023], ["O", "1a", 0.1882, 0.0173, 0.4163], ["O", "1a", 0.2028, 0.5262, 0.5689], ["O", "1a", 0.2072, 0.2543, 0.7241], ["O", "1a", 0.2098, 0.5578, 0.0361], ["O", "1a", 0.2135, 0.746, 0.724], ["O", "1a", 0.2138, 0.0571, 0.8828], ["O", "1a", 0.2168, 0.2202, 0.2253], ["O", "1a", 0.2197, 0.2611, 0.8979], ["O", "1a", 0.2285, 0.2379, 0.0524], ["O", "1a", 0.2302, 0.7229, 0.2277], ["O", "1a", 0.231, 0.7566, 0.8984], ["O", "1a", 0.232, 0.7544, 0.0547], ["O", "1a", 0.2447, 0.7221, 0.5513], ["O", "1a", 0.245, 0.2224, 0.5515], ["O", "1a", 0.2468, 0.4736, 0.1774], ["O", "1a", 0.249, 0.2076, 0.3976], ["O", "1a", 0.2508, 0.9077, 0.6314], ["O", "1a", 0.2624, 0.427, 0.7995], ["O", "1a", 0.2598, 0.9739, 0.024], ["O", "1a", 0.2632, 0.6923, 0.3981], ["O", "1a", 0.2891, 0.3823, 0.3159], ["O", "1a", 0.308, 0.8938, 0.1672], ["O", "1a", 0.3538, 0.0519, 0.6649], ["O", "1a", 0.3852, 0.5656, 0.8119], ["O", "1a", 0.3961, 0.044, 0.1312], ["O", "1a", 0.3964, 0.9686, 0.5235], ["O", "1a", 0.407, 0.4656, 0.6786], ["O", "1a", 0.4102, 0.5182, 0.2857], ["O", "1a", 0.4466, 0.8848, 0.3823], ["O", "1a", 0.4474, 0.3796, 0.5377], ["O", "1a", 0.4562, 0.4112, 0.0699], ["O", "1a", 0.4642, 0.232, 0.977], ["O", "1a", 0.4687, 0.9204, 0.9162], ["O", "1a", 0.4758, 0.7223, 0.9741], ["O", "1a", 0.4841, 0.7497, 0.8025], ["O", "1a", 0.4888, 0.2224, 0.8046], ["O", "1a", 0.4911, 0.7009, 0.4768], ["O", "1a", 0.4912, 0.2156, 0.1478], ["O", "1a", 0.4967, 0.1773, 0.4755], ["O", "1a", 0.5002, 0.2087, 0.6502], ["O", "1a", 0.5012, 0.7188, 0.6497], ["O", "1a", 0.5077, 0.1812, 0.2999], ["O", "1a", 0.5123, 0.6892, 0.1467], ["O", "1a", 0.5157, 0.6896, 0.3023], ["O", "1a", 0.6927, 0.537, 0.036], ["O", "1a", 0.6977, 0.0599, 0.9092], ["O", "1a", 0.7068, 0.2521, 0.7268], ["O", "1a", 0.7104, 0.7622, 0.724], ["O", "1a", 0.7217, 0.218, 0.225], ["O", "1a", 0.7192, 0.2578, 0.901], ["O", "1a", 0.7255, 0.015, 0.3836], ["O", "1a", 0.7285, 0.549, 0.5752], ["O", "1a", 0.7324, 0.2386, 0.0549], ["O", "1a", 0.736, 0.7493, 0.5496], ["O", "1a", 0.7367, 0.2228, 0.3972], ["O", "1a", 0.7374, 0.7444, 0.8981], ["O", "1a", 0.7412, 0.2201, 0.5528], ["O", "1a", 0.7417, 0.733, 0.0532], ["O", "1a", 0.7443, 0.6944, 0.2242], ["O", "1a", 0.7452, -0.0062, 0.7644], ["O", "1a", 0.7484, 0.723, 0.3966], ["O", "1a", 0.749, 0.8942, 0.1651], ["O", "1a", 0.752, 0.4592, 0.4358], ["O", "1a", 0.7589, 0.4224, 0.8196], ["O", "1a", 0.7994, 0.3802, 0.2934], ["O", "1a", 0.8118, 0.9075, 0.6245], ["O", "1a", 0.8485, 0.0374, 0.1229], ["O", "1a", 0.8671, 0.5648, 0.7939], ["O", "1a", 0.9016, 0.0556, 0.6624], ["O", "1a", 0.9078, 0.476, 0.9329], ["O", "1a", 0.907, 0.5209, 0.3317], ["O", "1a", 0.9126, 0.9537, 0.2638], ["O", "1a", 0.9322, 0.3917, 0.0755], ["O", "1a", 0.9533, 0.9237, 0.8724], ["O", "1a", 0.9707, 0.403, 0.5375], ["O", "1a", 0.9731, 0.7388, 0.9748], ["O", "1a", 0.9729, 0.211, 0.9749], ["O", "1a", 0.9782, 0.2068, 0.475], ["O", "1a", 0.981, 0.8703, 0.4026], ["O", "1a", 0.9849, 0.2367, 0.6472], ["O", "1a", 0.9901, 0.2237, 0.8017], ["O", "1a", 0.9929, 0.6829, 0.4761], ["O", "1a", 0.9984, 0.7228, 0.804], ["O", "1a", 1.0029, 0.7019, 0.6504], ["O", "1a", 1.0038, 0.1912, 0.1477]], "relaxed_in": "r²SCAN", "starting_structure": "a measured one from the Crystallography Open Database", "before_relaxation": {"space_group": "P1", "cell": {"a": 8.844, "b": 12.735, "c": 15.25, "alpha": 89.93, "beta": 89.99, "gamma": 69.72}, "sites": [["Na", "1a", 0, 0, 0], ["Na", "1a", 0.0025, 0.5098, 0.6592], ["Na", "1a", 0.0174, 0.4469, 0.1992], ["Na", "1a", 0.0224, 0.9625, 0.5289], ["Na", "1a", 0.1113, 0.5504, 0.8976], ["Na", "1a", 0.1203, 0.9934, 0.7582], ["Na", "1a", 0.124, 0.4772, 0.4324], ["Na", "1a", 0.1764, 0.9208, 0.2933], ["Na", "1a", 0.472, 0.0388, 0.7917], ["Na", "1a", 0.5167, 0.4963, 0.934], ["Na", "1a", 0.5195, 0.9737, 0.256], ["Na", "1a", 0.5231, 0.4264, 0.3996], ["Na", "1a", 0.6191, 0.0129, 0.0351], ["Na", "1a", 0.6266, 0.5157, 0.694], ["Na", "1a", 0.6404, 0.9753, 0.5073], ["Na", "1a", 0.6527, 0.4481, 0.1559], ["Be", "1a", 0.0294, 0.8028, 0.8827], ["Be", "1a", 0.0321, 0.2748, 0.0568], ["Be", "1a", 0.0405, 0.2827, 0.5473], ["Be", "1a", 0.0571, 0.751, 0.3886], ["Be", "1a", 0.0942, 0.1981, 0.8851], ["Be", "1a", 0.1, 0.6957, 0.051], ["Be", "1a", 0.1042, 0.1602, 0.3929], ["Be", "1a", 0.1083, 0.6684, 0.5578], ["Be", "1a", 0.2859, 0.3081, 0.802], ["Be", "1a", 0.2971, 0.7875, 0.6321], ["Be", "1a", 0.3056, 0.2641, 0.3047], ["Be", "1a", 0.3092, 0.7814, 0.1414], ["Be", "1a", 0.3294, 0.1906, 0.6412], ["Be", "1a", 0.3289, 0.7095, 0.8042], ["Be", "1a", 0.3299, 0.1873, 0.1324], ["Be", "1a", 0.3536, 0.662, 0.2982], ["Be", "1a", 0.5298, 0.2902, 0.0581], ["Be", "1a", 0.5354, 0.7984, 0.8928], ["Be", "1a", 0.5425, 0.2648, 0.5514], ["Be", "1a", 0.5459, 0.7662, 0.3854], ["Be", "1a", 0.5873, 0.201, 0.8906], ["Be", "1a", 0.6022, 0.6788, 0.0479], ["Be", "1a", 0.6065, 0.6871, 0.557], ["Be", "1a", 0.6148, 0.1574, 0.3841], ["Be", "1a", 0.7879, 0.3041, 0.8077], ["Be", "1a", 0.8017, 0.7743, 0.1429], ["Be", "1a", 0.8032, 0.7953, 0.6339], ["Be", "1a", 0.8116, 0.2641, 0.302], ["Be", "1a", 0.8241, 0.706, 0.8007], ["Be", "1a", 0.8313, 0.1758, 0.1346], ["Be", "1a", 0.8325, 0.1986, 0.643], ["Be", "1a", 0.8495, 0.6652, 0.3087], ["B", "1a", 0.0581, 0.2491, 0.7201], ["B", "1a", 0.0668, 0.736, 0.7201], ["B", "1a", 0.0751, 0.2052, 0.2217], ["B", "1a", 0.0776, 0.719, 0.2201], ["B", "1a", 0.2983, 0.2576, 0.9704], ["B", "1a", 0.3018, 0.4925, 0.0885], ["B", "1a", 0.3069, 0.7564, 0.9718], ["B", "1a", 0.3118, 0.9954, 0.9335], ["B", "1a", 0.3141, 0.4692, 0.2566], ["B", "1a", 0.3169, 0.982, 0.1032], ["B", "1a", 0.3259, 0.9886, 0.6025], ["B", "1a", 0.3265, 0.2142, 0.4708], ["B", "1a", 0.3291, 0.7163, 0.4704], ["B", "1a", 0.3363, 0.9676, 0.4331], ["B", "1a", 0.3386, 0.4991, 0.7599], ["B", "1a", 0.3451, 0.4696, 0.5889], ["B", "1a", 0.56, 0.7553, 0.7199], ["B", "1a", 0.5625, 0.241, 0.722], ["B", "1a", 0.5708, 0.2164, 0.22], ["B", "1a", 0.585, 0.7037, 0.2192], ["B", "1a", 0.7959, 0.003, 0.8471], ["B", "1a", 0.8056, 0.2468, 0.9714], ["B", "1a", 0.8122, 0.749, 0.9709], ["B", "1a", 0.8126, 0.482, 0.5125], ["B", "1a", 0.8151, 0.2298, 0.4704], ["B", "1a", 0.8161, 0.9964, 0.678], ["B", "1a", 0.8167, 0.4661, 0.3471], ["B", "1a", 0.8209, 0.7303, 0.4698], ["B", "1a", 0.83, 0.973, 0.179], ["B", "1a", 0.8353, 0.499, 0.8435], ["B", "1a", 0.8389, 0.4804, 0.0116], ["B", "1a", 0.8614, 0.9582, 0.3486], ["O", "1a", 0, 0.7215, 0.1423], ["O", "1a", 0.0072, 0.1879, 0.2985], ["O", "1a", 0.0105, 0.701, 0.2976], ["O", "1a", 0.1843, 0.0297, 0.4107], ["O", "1a", 0.1979, 0.5389, 0.5634], ["O", "1a", 0.2043, 0.2634, 0.7195], ["O", "1a", 0.2068, 0.5687, 0.0318], ["O", "1a", 0.2081, 0.7584, 0.719], ["O", "1a", 0.2094, 0.0693, 0.8768], ["O", "1a", 0.2144, 0.2308, 0.2205], ["O", "1a", 0.2153, 0.273, 0.893], ["O", "1a", 0.2244, 0.2505, 0.0481], ["O", "1a", 0.2242, 0.735, 0.2226], ["O", "1a", 0.2254, 0.768, 0.8933], ["O", "1a", 0.2256, 0.7662, 0.0497], ["O", "1a", 0.2391, 0.735, 0.5465], ["O", "1a", 0.2398, 0.2351, 0.5467], ["O", "1a", 0.2416, 0.4859, 0.1728], ["O", "1a", 0.2447, 0.2201, 0.3927], ["O", "1a", 0.2468, 0.9201, 0.6258], ["O", "1a", 0.2545, 0.4376, 0.7924], ["O", "1a", 0.2555, 0.9848, 0.0178], ["O", "1a", 0.2571, 0.7049, 0.3931], ["O", "1a", 0.285, 0.3937, 0.311], ["O", "1a", 0.2996, 0.9064, 0.1613], ["O", "1a", 0.3532, 0.0625, 0.658], ["O", "1a", 0.3751, 0.5769, 0.8082], ["O", "1a", 0.3909, 0.0552, 0.1254], ["O", "1a", 0.3922, 0.9803, 0.5174], ["O", "1a", 0.4007, 0.4792, 0.6742], ["O", "1a", 0.4037, 0.5311, 0.2819], ["O", "1a", 0.4402, 0.8964, 0.3763], ["O", "1a", 0.4438, 0.3934, 0.5339], ["O", "1a", 0.452, 0.4222, 0.0659], ["O", "1a", 0.46, 0.2443, 0.972], ["O", "1a", 0.4625, 0.9301, 0.9092], ["O", "1a", 0.4704, 0.7326, 0.9692], ["O", "1a", 0.4804, 0.7574, 0.7976], ["O", "1a", 0.4844, 0.235, 0.7996], ["O", "1a", 0.4855, 0.713, 0.4713], ["O", "1a", 0.4882, 0.2256, 0.1429], ["O", "1a", 0.4914, 0.1917, 0.4707], ["O", "1a", 0.4961, 0.2211, 0.645], ["O", "1a", 0.4957, 0.7302, 0.6441], ["O", "1a", 0.5042, 0.1928, 0.2956], ["O", "1a", 0.5056, 0.7025, 0.1416], ["O", "1a", 0.51, 0.7018, 0.2974], ["O", "1a", 0.6881, 0.5491, 0.0326], ["O", "1a", 0.69, 0.071, 0.9044], ["O", "1a", 0.7025, 0.2645, 0.7218], ["O", "1a", 0.7059, 0.7716, 0.7191], ["O", "1a", 0.7174, 0.2304, 0.22], ["O", "1a", 0.7169, 0.267, 0.8955], ["O", "1a", 0.72, 0.0286, 0.382], ["O", "1a", 0.722, 0.5607, 0.5693], ["O", "1a", 0.7288, 0.2491, 0.05], ["O", "1a", 0.7309, 0.7604, 0.5451], ["O", "1a", 0.7321, 0.2351, 0.3921], ["O", "1a", 0.7324, 0.755, 0.8931], ["O", "1a", 0.7364, 0.2334, 0.5482], ["O", "1a", 0.7355, 0.7455, 0.0484], ["O", "1a", 0.7384, 0.7074, 0.2192], ["O", "1a", 0.7413, 0.0055, 0.7604], ["O", "1a", 0.7425, 0.7351, 0.3914], ["O", "1a", 0.745, 0.9058, 0.1601], ["O", "1a", 0.7489, 0.4701, 0.4306], ["O", "1a", 0.753, 0.4337, 0.8154], ["O", "1a", 0.7941, 0.3926, 0.2882], ["O", "1a", 0.806, 0.9188, 0.6212], ["O", "1a", 0.8453, 0.0487, 0.1197], ["O", "1a", 0.8631, 0.5754, 0.7892], ["O", "1a", 0.8957, 0.0671, 0.6572], ["O", "1a", 0.9011, 0.4884, 0.9285], ["O", "1a", 0.9014, 0.5335, 0.3259], ["O", "1a", 0.903, 0.9671, 0.2608], ["O", "1a", 0.9279, 0.4038, 0.0701], ["O", "1a", 0.9465, 0.9344, 0.8699], ["O", "1a", 0.9655, 0.4145, 0.534], ["O", "1a", 0.9684, 0.7486, 0.9699], ["O", "1a", 0.9691, 0.2234, 0.9701], ["O", "1a", 0.9747, 0.2181, 0.4702], ["O", "1a", 0.9746, 0.883, 0.3982], ["O", "1a", 0.9812, 0.247, 0.6426], ["O", "1a", 0.9853, 0.236, 0.7972], ["O", "1a", 0.9874, 0.6957, 0.471], ["O", "1a", 0.9923, 0.7348, 0.799], ["O", "1a", 0.9978, 0.714, 0.645], ["O", "1a", 0.9995, 0.2037, 0.1427]]}}, "values": {"volume_Å3_per_atom": 9.55, "density_g_per_cm3": 2.5, "formation_energy_eV_per_atom": -2.696, "cohesive_energy_eV_per_atom": 6.17, "band_gap_eV": 5.66, "least_direct_gap_eV": 5.66, "magnetic_order": "none"}, "measured": ["The calculation began from the structure of COD 4121298 (Journal of the American Chemical Society, 2013, doi:10.1021/ja410543w)."], "notes_on_the_results": {"notes": ["Relaxed Na₂Be₄(B₂O₅)(BO₃)₂: space group P1, 168 atoms in the primitive cell, 9.55 Å³ per atom, 2.50 g/cm³", "Neighbours: Na1 has 9 O (3 at 2.23 to 2.27 and 6 at 2.64 to 3.32 Å) and 2 Be at 2.97 and 3.07 Å [2 more O at 3.43 Å]. Na2 and Na7 have 7 O (5 at 2.32 to 2.67 and 2 at 2.99 to 3.16 Å) and 1 Be at 2.92 to 3.05 Å [more O from 3.36 Å]. Na3 has 6 O (3 at 2.25 to 2.29 and 3 at 2.62 to 2.75 Å) [1 more O at 3.23 Å]. Na4 and Na13 have 6 O at 2.30 to 2.93 Å [more O from 3.04 Å]. Na5 has 7 O (3 at 2.24 to 2.31 and 4 at 2.60 to 2.87 Å) [1 more O at 3.23 Å]. Na6 has 7 O (4 at 2.32 to 2.54 and 3 at 2.89 to 2.93 Å) [1 more O at 3.30 Å]. Na8 has 7 O (6 at 2.27 to 2.56 and 1 at 2.96 Å) and 1 Be at 2.89 Å [2 more O at 3.23 to 3.24 Å]. Na9 and Na12 have 6 O at 2.26 to 2.82 Å [more O from 3.22 Å]. Na10 has 7 O at 2.33 to 3.00 Å [2 more O at 3.36 to 3.39 Å]. Na11 has 6 O (3 at 2.31 to 2.36 and 3 at 2.78 to 2.80 Å) [2 more O at 3.33 to 3.38 Å]. Na14 has 8 O (3 at 2.23 to 2.25, 3 at 2.59 to 2.82 and 2 at 3.16 to 3.22 Å) and 2 Be at 2.95 and 3.15 Å [1 more O at 3.52 Å]. Na15 has 5 O (3 at 2.19 to 2.23 and 2 at 2.56 to 2.69 Å) [1 more O at 2.98 Å]. Na16 has 8 O at 2.36 to 3.03 Å and 1 Be at 2.99 Å [3 more O at 3.51 to 3.60 Å]. Be1 to Be32 have 4 O at 1.57 to 1.70 Å [BeO₄ tetrahedron, angles 104 to 118°]. B1 to B32 have 3 O at 1.35 to 1.41 Å. O1 to O3, O11, O12, O14, O17, O38, O40, O41, O43, O47, O51, O59 to O62, O64, O81, O83 and O88 have 1 B at 1.36 to 1.38 Å and 2 Be at 1.62 to 1.68 Å. O4, O25, O26, O31, O36, O54, O55, O67 and O76 have 1 B at 1.35 to 1.36 Å, 1 Be at 1.58 to 1.60 Å and 2 Na (1 at 2.23 to 2.29 and 1 at 2.60 to 2.89 Å). O5, O9, O20, O28, O32, O34, O48, O65, O70, O72, O74, O77, O78 and O82 have 1 B at 1.35 to 1.36 Å, 1 Be at 1.57 to 1.61 Å and 2 Na at 2.25 to 2.57 Å. O6 has 1 B at 1.37 Å, 2 Be at 1.64 and 1.67 Å and 2 Na at 3.16 and 3.22 Å. O7, O21 and O33 have 1 B at 1.35 Å, 1 Be at 1.58 to 1.60 Å and 2 Na (1 at 2.24 to 2.26 and 1 at 2.99 to 3.05 Å). O8, O10, O16, O35, O42, O45, O52, O53, O56, O80, O84 and O85 have 1 B at 1.36 to 1.38 Å, 2 Be at 1.62 to 1.70 Å and 1 Na at 2.62 to 2.93 Å. O13, O39, O44, O57, O58, O79, O86 and O87 have 1 B at 1.37 to 1.38 Å, 2 Be at 1.63 to 1.69 Å and 1 Na at 2.46 to 2.61 Å. O15, O19, O23, O37, O46 and O50 have 1 B at 1.37 to 1.38 Å, 2 Be at 1.62 to 1.68 Å and 1 Na at 2.96 to 3.19 Å. O18, O22, O29, O30, O63, O66, O73 and O75 have 2 B at 1.40 to 1.41 Å (128 to 139° apart) and 1 Na at 2.19 to 2.34 Å. O24, O27, O49, O68 and O71 have 1 B at 1.36 to 1.37 Å, 1 Be at 1.59 to 1.61 Å and 3 Na (1 at 2.30 to 2.36 and 2 at 2.61 to 2.87 Å). O69 has 1 B at 1.35 Å, 1 Be at 1.59 Å and 2 Na at 2.23 and 2.57 Å. The shortest Be–Be distance is 2.73 Å, Na–B 2.73 Å and Na–Na 3.30 Å.", "DFT ends in this structure both from the starting structure and from a learned potential's guess.", "Formation energy: −2.696 eV per atom, from bcc Na (space group Im-3m), hcp Be (space group P6_3/mmc), α-rhombohedral B (space group R-3m) and O₂ molecules.", "Magnetism: no moments survive from a start with parallel spins.", "Band gap (r²SCAN): 5.66 eV, direct, at Γ."]}, "run_times": {"this_calculation": ["The learned potential PET-MAD, first guess at the structure, which DFT may not use (168 atoms): 5.6 min on 4 vCPUs (AMD EPYC).", "VASP, r²SCAN single point, 2 runs (168 atoms, 4 k-points, spin-polarised, light settings): 65 to 93 min each on 16 vCPUs (AMD EPYC).", "VASP, r²SCAN single point (168 atoms, 12 k-points): 41 min on 32 vCPUs (AMD EPYC).", "The learned potential PET-OMat, finite-difference Hessian to precondition DFT's relaxation, 2 runs (168 atoms): 4.9 to 5.4 min each on 4 vCPUs (Intel Xeon).", "VASP, r²SCAN relaxation, 2 runs (168 atoms, 4 k-points): 96 min (6 steps) and 5.6 h (4 steps) on 32 vCPUs (AMD EPYC).", "VASP, r²SCAN single point with band energies (168 atoms, 8 k-points, bands at 51 k-points): 2.7 h on 32 vCPUs (AMD EPYC).", "Together these used 382 vCPU-hours."]}}